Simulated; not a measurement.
{"formula": "Cd2Ta2O7", "space_group": "Fd-3m", "property": "Seebeck coefficient against doping and temperature", "of": {"carriers": "holes"}, "method": {"name": "Boltzmann equation at a constant relaxation time, on r²SCAN's bands with spin–orbit coupling", "program": "The DFT code and BoltzTraP2 26.3.1", "known_error": "In our only tests with gaps over 1 eV in r²SCAN, on three oxides and TiCoSb, whose gaps reach 2.2 eV, it fell short of all 14 measured coefficients, typically by a third."}, "notes": ["BoltzTraP2 interpolated the bands from 51 k-points that symmetry leaves distinct, and misses further points near the edges by about 3 meV.", "Each mass is that of one parabolic band with as many holes and the same conductivity or Seebeck coefficient.", "While one sign of carrier conducts, the coefficient depends on how the relaxation time changes with energy, and not on its length. The second set of values has scattering in proportion to the density of states, which in doped crystals missed measurements by more, nearly always falling short, and sometimes had the wrong sign.", "Doping only moves the Fermi level in the static crystal's bands, which is crude at 10²¹ per cm³. Phonon drag and polarons are left out, and whether the crystal can be so doped or so heated isn't calculated.", "The remaining notes are on the crystal's structure and ground state.", "The gap in r²SCAN is typically 20 to 30% too narrow, by our tests."], "caution": "Some of these results are doubtful; see the notes after them.", "structure": {"origin_choice": 2, "cell": {"a": 10.391}, "sites": [["Cd", "16c", 0, 0, 0], ["Ta", "16d", 0.5, 0.5, 0.5], ["O", "8a", 0.125, 0.125, 0.125], ["O", "48f", 0.4321, 0.125, 0.125]], "relaxed_in": "r²SCAN", "starting_structure": "a measured one from the Crystallography Open Database"}, "values": {"net_doping_per_cm3": [1e+18, 1e+19, 1e+20, 1e+21], "seebeck_coefficient_microvolt_per_K": {"300 K": [773, 574, 376, 176], "600 K": [816, 618, 419, 219], "900 K": [845, 646, 448, 248]}, "seebeck_coefficient_with_scattering_by_density_of_states_microvolt_per_K": {"300 K": [747, 549, 353, 164], "600 K": [802, 604, 405, 206], "900 K": [830, 632, 433, 234]}, "conductivity_over_relaxation_time_1e18_per_ohm_m_s": {"300 K": [0.012, 0.12, 1.2, 12], "600 K": [0.0096, 0.096, 0.96, 9.2], "900 K": [0.0076, 0.076, 0.76, 7.2]}, "fermi_level_below_the_valence_band_top_eV": {"300 K": [-0.17, -0.11, -0.05, 0.02], "600 K": [-0.39, -0.27, -0.15, -0.03], "900 K": [-0.63, -0.45, -0.27, -0.09]}, "conductivity_mass_in_electron_masses": {"300 K": [2.3, 2.3, 2.3, 2.4], "600 K": [2.9, 2.9, 2.9, 3.1], "900 K": [3.7, 3.7, 3.7, 3.9]}, "seebeck_mass_in_electron_masses": {"300 K": [8.7, 8.7, 8.6, 7.8], "600 K": [6.1, 6.1, 6.0, 5.6], "900 K": [5.1, 5.1, 5.0, 4.8]}, "highest_power_factor_over_relaxation_time_1e10_W_per_m_K2_s": {"300 K": 36, "600 K": 44, "900 K": 45}, "doping_at_that_power_factor_per_cm3": {"300 K": 9e+20, "600 K": 1e+21, "900 K": 1e+21}, "seebeck_coefficient_at_that_power_factor_microvolt_per_K": {"300 K": 182, "600 K": 219, "900 K": 248}, "gap_of_these_bands_eV": 2.63}, "ground_state": {"method": "r²SCAN", "program": "dft", "energy_above_hull_meV_per_atom": 0, "magnetic_order": "none"}, "notes_on_the_results": {"notes": ["The bands have a gap of 2.63 eV, against a gap of 2.65 eV without spin–orbit coupling.", "Within 0.3 eV of their top, the valence bands have maxima at L (4 valleys), at L (4 valleys, 0.03 eV lower) and at a point near k = (0.72, 0, 0) (6 valleys, 0.20 eV lower). Here k is in the reciprocal axes of the conventional cell. Valleys with a barrier of under 15 meV between them count as one.", "The highest power factor is sought among the dopings of 10¹⁷ to 10²¹ per cm³ that give the coefficient the carriers' own sign, and leave the Fermi level within 0.5 eV of the gap. At 600 and 900 K it is still rising at one of those limits."]}, "run_times": {"this_property": ["r²SCAN+SOC single point with band energies, 3 runs (22 atoms, 3×3×3 k-mesh): from 7 s (bands at 10 k-points) to 49 s (bands at 63 k-points) on 16 vCPUs, summing to 69 s.", "BoltzTraP2, band interpolation and Boltzmann transport (22 atoms, 17 bands, 51 irreducible k-points): 5 s on 4 vCPUs (AMD EPYC).", "BoltzTraP2, band interpolation and search for valleys (22 atoms, 17 bands, 51 irreducible k-points): 2 s on 4 vCPUs (AMD EPYC).", "Together these used 19 vCPU-minutes."]}}